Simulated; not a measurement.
{"formula": "Bi2SbTe", "space_group": "R-3m", "property": "phonon-limited electrical resistivity", "method": {"name": "An attempt at harmonic phonons and their coupling to the electrons by linear response in r²SCAN, without spin–orbit coupling, and then at the Boltzmann equation, whose result our own script scales to the converged plasma energy", "program": "dft", "known_error": "In our tests, several metals that have been made had an imaginary phonon in PBEsol, and of the 48 that didn't, three had one in r²SCAN."}, "notes": ["Spin–orbit coupling is left out, which may matter with Bi.", "The second relaxation and the linear response have no dispersion forces."], "caution": "Some of these results are doubtful; see the notes after them.", "structure": {"cell": {"a": 4.467, "c": 22.453}, "sites": [["Bi", "6c", 0, 0, 0.2535], ["Sb", "3a", 0, 0, 0], ["Te", "3b", 0, 0, 0.5]], "relaxed_in": "r²SCAN+rVV10", "starting_structure": "a calculated one from the Alexandria database"}, "values": {"resistivity_300K_microohm_cm": null}, "ground_state": {"method": "r²SCAN+rVV10", "program": "dft", "energy_above_hull_meV_per_atom": 84, "magnetic_order": "none"}, "notes_on_the_results": {"notes": ["No value is given. Its phonons are real at the calculated wavevectors but come out imaginary between them, as they do in a crystal that is nearly unstable, or on a mesh that is too coarse. One such is 3.8i meV, which may be a real instability or the interpolation's fault. There were 5 runs, in which the phonons' mesh, the k-points and the Fermi surface's mesh stood for supercells of the following widths. At 13, 38 and 103 Å, some phonons came out imaginary between the calculated wavevectors, and λ was 1.47. At 15, 30 and 120 Å, some phonons came out imaginary between the calculated wavevectors. At 18, 36 and 108 Å, some phonons came out imaginary between the calculated wavevectors, and λ was 1.20. At 20, 40 and 119 Å, some phonons came out imaginary between the calculated wavevectors, and λ was 0.98. At 22, 44 and 132 Å, some phonons came out imaginary between the calculated wavevectors. No larger mesh was tried, by our limits on a calculation's memory and time. The last run that gave numbers is the one at 20, 40 and 119 Å.", "The run's numbers follow all the same. They may be far off.", "The DFT code relaxed the crystal again in r²SCAN, where its volume is 1.7% larger. Linear response gave its harmonic phonons and their coupling to the electrons, on a mesh that stands for a supercell 20 Å wide. The electrons' smearing of 0.4 eV, with which the phonons were calculated, can hide a weak charge-density wave. For the sums over the Fermi surface, the phonons and their coupling were interpolated onto a much denser mesh.", "By the Boltzmann equation, phonons give a perfect crystal 20.0 μΩ cm at 300 K, as the inverse of its mean conductivity. It is 20.6 in the plane of a and b, and 18.9 along c.", "Carriers, in r²SCAN: a plasma energy of 8.38 eV, 0.68 states per eV per atom at the Fermi level, and a root mean square speed of 1.14 × 10⁶ m/s. The plasma energy is a root mean square over directions. It is 8.24 in the plane of a and b, and 8.66 along c.", "Scattering: λ = 0.98, and λ_tr = 1.23 with each collision counted by how much it turns the current. Half of λ_tr comes from phonons under 7.8 meV. The lifetime, by Drude's formula, is 3.49 fs.", "In μΩ cm, the resistivity is 1207 λ_tr over the square of the plasma energy in eV, times 0.99 for how fully 300 K excites the phonons, and times 0.95 for the rest: the current favours the states that scatter least, and the bands change within kT of the Fermi level. With only the temperature and the phonons' excitation changed, as in Ziman's formula, it rises by 0.339% per K at 300 K, and falls to 4.60 μΩ cm at 77 K, where that formula errs high. Half of the resistivity at 77 K comes from phonons under 7.7 meV.", "The mean free path, weighted by the current, is 4.53 nm. A square wire 8 nm wide along c, the best of three directions at right angles, would have 31.6 μΩ cm, if its walls scatter every electron diffusely. Wires in other directions may differ: in our two tests on cubic metals, they gave up to 7% more in NiAl, and about twice as much in ReO₃.", "By Drude's formula, the resistivity is scaled from the plasma energy on the Fermi surface's mesh to the converged one. The mean free path isn't scaled, and its change with the mesh isn't given. With an eighth of the points on the mesh for the Fermi surface, the resistivity comes out 4% lower, and changes by up to 5% along single directions, and the wire's differs by 2%. The full mesh's density of states is within 3% of the converged one. These numbers are from the run at 20, 40 and 119 Å. The usual correction of the interpolated phonons, from a finer mesh of k-points, couldn't be had, so they are interpolated plainly, which can put λ a fifth or more off."]}, "run_times": {"this_property": ["r²SCAN single point (4 atoms, 75 k-points): 4 s on 4 vCPUs (Intel Xeon).", "r²SCAN relaxation (4 atoms, 338 k-points, 4 steps): 10 s on 4 vCPUs (Intel Xeon).", "r²SCAN relaxation (4 atoms, 1,728 k-points, 3 steps): 7 s on 16 vCPUs (AMD EPYC).", "r²SCAN DFPT electron–phonon coupling with its ground state, Boltzmann resistivity and Eliashberg equations, 3 runs (4 atoms): from 5.4 min (256 k-points, 32-point q-mesh, 6,912-point fine k- and q-mesh) to 27 min (400 k-points, 50-point q-mesh, 10,800-point fine k- and q-mesh) on 60 vCPUs, summing to 39 min.", "r²SCAN DFPT electron–phonon coupling with its ground state, Boltzmann resistivity and Eliashberg equations, completed despite an imaginary phonon, 2 runs (4 atoms): 20 min (200 k-points, 25-point q-mesh, 12,800-point fine k- and q-mesh) and 33 min (512 k-points, 64-point q-mesh, 13,824-point fine k- and q-mesh) on 60 vCPUs (Intel Xeon).", "Together these used 92 vCPU-hours."]}}